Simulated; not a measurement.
{"formula": "K2VBr4", "space_group": "Cmmm", "property": "magnetic ground state among collinear orders", "method": {"name": "r²SCAN+U+rVV10 (U = 1 eV on V)", "program": "dft", "known_error": "On oxides and halides with a U in our tests, it told rightly whether a magnet has a net moment or is an antiferromagnet in 158 of 184, missed measured ordered moments by 0.3 μB on average, and gave an order to 10 of 11 that really have none. Its competing phases and elements may have used any of our builds. Put on one zero, their energies agreed within 0.13 meV per atom in nine of ten, but about one magnetic run in fifty ended in another state."}, "notes": ["The moments are spins alone, and a site's is that within a sphere whose radius is about 0.4 of its atom's shortest bond.", "In our tests on five chlorides and bromides, the gap in r²SCAN with a U was up to 1.5 eV too narrow."], "caution": "Some of these results are doubtful; see the notes after them.", "structure": {"cell": {"a": 9.707, "b": 12.631, "c": 4.079}, "sites": [["K", "4e", 0.25, 0.25, 0], ["V", "2c", 0.5, 0, 0.5], ["Br", "4g", 0.3149, 0, 0], ["Br", "4j", 0, 0.2881, 0.5]], "relaxed_in": "r²SCAN+U+rVV10 (U = 1 eV on V)", "starting_structure": "a calculated one, made by putting other elements into a structure from the Materials Project or the Crystallography Open Database and relaxing it with the learned potential PET-OMat"}, "values": {"magnetic_order": "ferromagnetic", "kind_of_order_is_decided_in_this_method": false, "net_moment_μB_per_formula_unit": 3.0, "magnetisation_T": 0.14, "site_moments_μB": {"V": 2.62}, "list_of_orders": [{"order": "spins opposed in none of the V–V pairs at 4.08 Å and all at 7.97 Å", "energy_meV_per_magnetic_atom": -0.1}, {"order": "spins opposed in none of the V–V pairs at 4.08 Å and 3/4 at 7.97 Å", "energy_meV_per_magnetic_atom": 0.0}, {"order": "spins opposed in none of the V–V pairs at 4.08 Å and half at 7.97 Å", "energy_meV_per_magnetic_atom": 0.0}, {"order": "spins opposed in none of the V–V pairs at 4.08 Å and 1/4 at 7.97 Å", "energy_meV_per_magnetic_atom": 0.0}, {"order": "parallel spins", "energy_meV_per_magnetic_atom": 0}, {"order": "spins opposed in all of the V–V pairs at 4.08 Å and none at 7.97 Å", "energy_meV_per_magnetic_atom": 7.5}]}, "ground_state": {"method": "r²SCAN+U+rVV10", "program": "dft", "energy_above_hull_meV_per_atom": 57}, "notes_on_the_results": {"notes": ["By their coarse meshes of k-points, the list's energies can be several meV off.", "The magnetic order is undecided, since the lowest states are too close to rank with confidence. One of them has opposed spins and no net moment, and the values are for another.", "No state is clearly lower than this one, of those found from ten collinear starts. The list's distances and energies, per V, are from rougher runs with fewer k-points, on the structure relaxed from parallel spins. With the full k-points, and relaxed only where that promised a gain, the best other state lies 0.1 meV per V lower. That is so slight that parallel spins are shown by convention. The gap depends on the order: in r²SCAN+U+rVV10 and on the same k-points, another state, with opposed spins and no net moment, has a gap that is 0.11 eV wider. The list leaves out further states, from +3.5 up."]}}